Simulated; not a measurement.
{"series": "Ions by the loss of Me from MMe(PH3), in the gas", "what_changes": "the central atom, M", "about": "These values are gathered from the members' own records, and the series may have further members that aren't given here. A pair of members is compared in the methods that have both. The methods disagree on it if two put it in opposite orders, each by more than any stated margin, and it's otherwise too close to tell if one is within that margin. Signs are counted likewise. A percentage is null where the mean size is within the margin. Agreement between methods doesn't show that they're right.", "quantities": [{"quantity": "the threshold at 0 K of dissociative attachment, with the electron on what is lost, in eV"}, {"quantity": "the threshold at 0 K of dissociative ionisation, in eV", "methods_and_checks": ["A threshold is the least energy that an electron has to bring for the parts at rest, with no barrier or resonance calculated, and a negative one means that the step gives out energy. Single points in PySCF, in a triple-zeta basis with diffuse functions (quadruple zeta for CCSD(T)), on ωB97X-D3(BJ) structures, with a shared spin–orbit shift and, unless the value is vertical, zero-point energy. A member may never have been made. Each ion has the lowest form that any start reached. Other isomers weren't searched for, and may lie lower. The check that follows covers only the members that are marked as within it. On 16 measured thresholds of dissociative ionisation (of halomethanes, three hydrides and three carbonyls), ωB97M-V is off by a mean of 0.25 eV (2.1%), which passes the limit of 3% that was set beforehand, as do its trends."], "members": [{"member": "e⁻ + AuMe(PH3) → Au(PH3)⁺ + CH3 + 2 e⁻", "ωB97M-V": 9.66, "PBE0-D3(BJ)": 9.71, "r²SCAN-D4": 9.77, "B2GP-PLYP-D3(BJ)": 9.74, "CCSD(T)": 9.77}, {"member": "e⁻ + BMe(PH3) → B(PH3)⁺ + CH3 + 2 e⁻", "note": "The singlet of BMe(PH3) lies too close to its triplet to be sure of its spin.", "ωB97M-V": 10.37, "PBE0-D3(BJ)": 10.91, "r²SCAN-D4": 10.99, "B2GP-PLYP-D3(BJ)": 10.46, "CCSD(T)": 10.22}, {"member": "e⁻ + AlMe(PH3) → Al(PH3)⁺ + CH3 + 2 e⁻", "ωB97M-V": 8.14, "PBE0-D3(BJ)": 8.2, "r²SCAN-D4": 8.16, "B2GP-PLYP-D3(BJ)": 8.09, "CCSD(T)": 8.27}, {"member": "e⁻ + GaMe(PH3) → Ga(PH3)⁺ + CH3 + 2 e⁻", "ωB97M-V": 7.92, "PBE0-D3(BJ)": 7.85, "r²SCAN-D4": 7.84, "B2GP-PLYP-D3(BJ)": 7.82, "CCSD(T)": 7.95}, {"member": "e⁻ + InMe(PH3) → In(PH3)⁺ + CH3 + 2 e⁻", "ωB97M-V": 7.49, "PBE0-D3(BJ)": 7.37, "r²SCAN-D4": 7.34, "B2GP-PLYP-D3(BJ)": 7.33, "CCSD(T)": 7.46}], "agreement": {"margin": 0.05, "all methods": {"on_each_member's_sign": {"agree": 5, "disagree": 0}, "on_each_pair's_order": {"agree": 10, "disagree": 0}}, "PBE0-D3(BJ) against ωB97M-V": {"on_each_member's_sign": {"agree": 5, "disagree": 0}, "on_each_pair's_order": {"agree": 10, "disagree": 0}, "mean_difference": 0.092, "mean_absolute_difference_as_percent_of_the_mean_size": 1.9, "mean_absolute_difference_in_changes_between_members_as_percent_of_their_mean_size": 19.3}, "r²SCAN-D4 against ωB97M-V": {"on_each_member's_sign": {"agree": 5, "disagree": 0}, "on_each_pair's_order": {"agree": 10, "disagree": 0}, "mean_difference": 0.104, "mean_absolute_difference_as_percent_of_the_mean_size": 2.2, "mean_absolute_difference_in_changes_between_members_as_percent_of_their_mean_size": 23.1}, "B2GP-PLYP-D3(BJ) against ωB97M-V": {"on_each_member's_sign": {"agree": 5, "disagree": 0}, "on_each_pair's_order": {"agree": 10, "disagree": 0}, "mean_difference": -0.028, "mean_absolute_difference_as_percent_of_the_mean_size": 1.1, "mean_absolute_difference_in_changes_between_members_as_percent_of_their_mean_size": 9.1}, "CCSD(T) against ωB97M-V": {"on_each_member's_sign": {"agree": 5, "disagree": 0}, "on_each_pair's_order": {"agree": 10, "disagree": 0}, "mean_difference": 0.018, "mean_absolute_difference_as_percent_of_the_mean_size": 1.0, "mean_absolute_difference_in_changes_between_members_as_percent_of_their_mean_size": 9.3}}}, {"quantity": "the threshold at 0 K of dissociative attachment, with the electron on what remains, in eV"}]}